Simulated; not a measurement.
{"formula": "K3AgCd2Cl9", "space_group": "P-3m1", "property": "relaxed structure and formation energy", "method": {"name": "r²SCAN+rVV10", "program": "dft"}, "notes": ["A learned potential took the relaxation's first steps, and DFT finished it. No distortion of lower symmetry was looked for, except any that an order of spins or orbitals brings, so the crystal may be unstable against one.", "The hull is built from a list of measured and predicted phases of these elements, in the same method. Most of those were relaxed by a learned potential and then loosely by DFT, which in a few left the potential's cell as it was.", "In our tests the cohesive energies of 22 transition metals missed by 0.4 eV per atom on average, and a compound carries its elements' errors in proportion.", "The states at the Fermi level are averaged over about 0.1 eV.", "A label such as K1 counts that element's sites, in the structure's order.", "The formation energy is relative to bcc K, fcc Ag, hcp Cd and Cl₂ molecules.", "Our list of phases has no other structure of this formula, so none was compared.", "Without a U, r²SCAN+rVV10 can turn an insulating oxide or halide with moments into a metal.", "r²SCAN+rVV10 can give a metal moments that are too large, or that the real one lacks, and can choose the wrong order."], "values": {"formation_energy_eV_per_atom": -1.578, "energy_above_hull_meV_per_atom": 75, "cohesive_energy_eV_per_atom": 2.94, "band_gap_eV": 0.0, "states_at_fermi_level_per_eV_per_atom": 0.14, "unenhanced_sommerfeld_coefficient_mJ_per_K2_per_mol_of_atoms": 0.33, "density_g_per_cm3": 3.17, "volume_Å3_per_atom": 26.89, "magnetic_order": "antiferromagnetic", "kind_of_order_is_decided_in_this_method": true, "net_moment_μB_per_formula_unit": 0.0, "dimensions_of_bonding": 3, "is_polar": false, "nearest_neighbours_Å": {"Ag–Cl": 2.55, "Cd–Cl": 2.56, "K–Cl": 3.54}, "neighbours": {"K1": "12 Cl (6 at 3.62 and 6 at 3.65 Å) [KCl₁₂ cuboctahedron]", "K2": "12 Cl (3 at 3.54, 6 at 3.62 and 3 at 3.70 Å) [KCl₁₂ cuboctahedron]", "Ag": "6 Cl at 2.55 Å [AgCl₆ octahedron]", "Cd": "6 Cl (3 at 2.56 and 3 at 2.57 Å) [CdCl₆ octahedron]", "Cl1": "2 Cd at 2.57 Å (180° apart) and 4 K (2 at 3.62 and 2 at 3.70 Å)", "Cl2": "1 Ag at 2.55 Å, 1 Cd at 2.56 Å (Ag–Cl–Cd 179°) and 4 K (1 at 3.54, 2 at 3.62 and 1 at 3.65 Å)"}, "lowest_mixture_of_other_formulas": [{"formula": "KCdCl3", "space_group": "Pnma", "share_of_atoms": 0.667, "formation_energy_eV_per_atom": -1.818, "structure_is_from": "the Materials Project"}, {"formula": "KAgCl3", "space_group": "R-3c", "share_of_atoms": 0.333, "formation_energy_eV_per_atom": -1.323, "structure_is_from": "the Materials Project"}], "energy_above_that_mixture_meV_per_atom": 75}, "structure": {"cell": {"a": 7.237, "c": 8.895}, "sites": [["K", "1a", 0, 0, 0], ["K", "2d", "1/3", "2/3", 0.3428], ["Ag", "1b", 0, 0, 0.5], ["Cd", "2d", "1/3", "2/3", 0.8313], ["Cl", "3e", 0.5, 0, 0], ["Cl", "6i", 0.1668, 0.8332, 0.6641]], "relaxed_in": "r²SCAN+rVV10", "before_relaxation": {"source": "a calculated one from the Alexandria database", "space_group": "P-3m1", "cell": {"a": 7.371, "c": 9.071}, "sites": [["K", "1a", 0, 0, 0], ["K", "2d", "1/3", "2/3", 0.3457], ["Ag", "1b", 0, 0, 0.5], ["Cd", "2d", "1/3", "2/3", 0.8314], ["Cl", "3e", 0.5, 0, 0], ["Cl", "6i", 0.1672, 0.8328, 0.6639]]}}, "notes_on_the_results": {"notes": ["Through its 6 Cl, Ag shares corners with 6 Cd. Through its 6 Cl, Cd shares corners with 3 Ag and 3 Cd (Cd–Cl–Cd 180°). That count leaves out K.", "Its Fermi level lies about 0.3 eV below a gap of about 2.2 eV, with 2 holes between them for every 30 atoms."], "on_the_method": {"known_error": "On compounds with a large volume per atom in our tests, it missed measured formation enthalpies by 0.06 eV per atom and volumes by 1.7% on average. Its competing phases and elements may have used any of our builds. Put on one zero, their energies agreed within 0.13 meV per atom in nine of ten, but about one magnetic run in fifty ended in another state."}}, "run_times": {"relaxation_and_ground_state": ["The learned potential PET-MAD, first guess at the structure, which DFT may not use (15 atoms): 9 s on 4 vCPUs (AMD EPYC).", "r²SCAN+rVV10 single point, 2 runs (15 atoms): 8 s (100 k-points, light settings) and 12 s (36 k-points, spin-polarised) on 4 vCPUs (AMD EPYC).", "r²SCAN+rVV10 single point, 16 runs (spin-polarised, light settings): from 5 s (15 atoms, 4×4×4 k-mesh) to 76 s (60 atoms, 48 k-points) on 16 vCPUs, summing to 3.9 min.", "r²SCAN+rVV10 relaxation, 3 runs (spin-polarised): from 13 s (15 atoms, 5×5×5 k-mesh, 6 steps) to 40 s (30 atoms, 144 k-points, 3 steps) on 16 vCPUs, summing to 85 s.", "r²SCAN+rVV10 single point with band energies (30 atoms, 144 k-points, bands at 51 k-points, spin-polarised): 38 s on 16 vCPUs (AMD EPYC).", "Together these used 97 vCPU-minutes."]}}